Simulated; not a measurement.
{"material": "amorphous SiO₂/largely crystalline HfO₂ with an oxide layer of 75% Ta and 25% Mg", "family": "dipole layers between amorphous silica and largely crystalline hafnia", "design": {"dopant": "Mg", "codopant": "Ta", "share": 75}, "added_cations_1e14_per_cm2": {"Mg": 1.81, "Ta": 5.44}, "method": "Learned potentials made this structure. NEP89 quenched the two films, and PET-MAD relaxed them, and then, with every mass set to 25 u, melted the middle of the stack at 5000 K, held it at 3200 K for 4.5 ps, cooled it to 1400 K in 9 ps and then to 100 K, and relaxed it. r²SCAN at 500 eV (PAW, Γ point, dipole correction) then relaxed it for up to 12 steps, towards 0.12 eV/Å. Atoms tagged 0 stayed where the potentials put them, and those tagged 2 moved as one body. The undoped stacks' and crystalline oxides' values were calculated beforehand in the DFT code, with the same PAW files. A threshold shift is the vacuum step of a blank, which is the same stack with a layer of HfO₂, less this stack's.", "check_against_measurements": "This method missed its check: for six elements, differences between mean shifts were 0.32 V off, where 0.25 was allowed and predicting no change gives 0.44. That supports a large change's direction, and not its size. The other quantities are unchecked.", "limits": "There is no silicon channel, gate metal or fixed charge, and the layer was put at the interface by hand. The potentials have no explicit long-range electrostatics. PET-MAD's energies favour large dipoles more than r²SCAN's do, so it probably exaggerates differences between layers. The slab's free faces can set its gap. The melt's height is fixed by an assumed volume for each oxide, which the added thickness mostly repeats.", "note": "This is one small glass. Its step scatters from glass to glass by 0.6 to 1.2 V, depending on the layer, so only the mean of many is a prediction. A state's shares are as the DFT code divides it among the atoms, and another division would give other shares.", "zero_of_the_shifts": "The blank only adds HfO₂ to HfO₂, which should shift nothing, yet its vacuum step lies 0.26 ± 0.05 V from that of the stack with no layer, for an unknown cause. So the zero of these shifts is unsure by about that much, and those from the blank were mostly more negative than the measured ones. This layer's mean shift is negative from the blank and positive from the stack with no layer, so the calculation doesn't show which way it moves a threshold.", "threshold_shift_of_all_cells_V": {"mean": -0.148, "standard_error": 0.067, "cells": 127, "mean_from_the_stack_with_no_layer": 0.116}, "r2SCAN": {"vacuum_step_hafnia_less_silica_eV": -1.137, "slab_gap_eV": 3.924, "highest_filled_state_shares": {"O": 0.96, "Si": 0.0, "Hf": 0.04, "Mg": 0.0, "Ta": 0.0}, "lowest_empty_state_shares": {"O": 0.37, "Si": 0.0, "Hf": 0.07, "Mg": 0.0, "Ta": 0.56}, "threshold_shift_V": 0.171, "largest_force_left_eV_per_angstrom": 0.095, "dopants": {"Mg": {"effective_coordination_number": 4.68, "oxygen_bond_angstrom": 2.104, "share_of_its_oxygens_on_Si": 0.3, "share_of_its_oxygens_on_Hf": 0.7}, "Ta": {"effective_coordination_number": 5.11, "oxygen_bond_angstrom": 1.952, "share_of_its_oxygens_on_Si": 0.3, "share_of_its_oxygens_on_Hf": 0.59}}, "Si_O_Si_bridges": 43, "oxygens_on_one_Si": 10, "O_O_bonds": 0}, "HSE06_on_that_structure": {"vacuum_step_hafnia_less_silica_eV": -1.258, "slab_gap_eV": 5.058}, "structure_from_the_learned_potentials": {"cell_angstrom": [10.5, 10.5, 29.0], "elements": "O Si Si Si O O O Si O O O O O O O Si O O Si Si O O Si O O Si O O Si O Si O Si O Si O O O Si O O O O O Si Si O O O Si O O O O Si O O Si O O O O O Si O Si O Si Si Si O O O O Hf O O O Hf Hf O Hf O Hf Hf O O Hf O O O O Hf O O O O Hf Hf O O O Hf O O Hf O O O O Hf O Hf Hf O O Hf Hf Hf O O O O O O O O O Hf O O Hf Hf Hf Hf O O O O Hf O O O O Mg O O O Ta O O Ta O O O Ta O O O O Ta O Mg O Ta O Ta O O", "tags": "0001010110010101001110110111000101111000000100001001010101111010110001011212121111122222121211121222222211212221121212112122121111212212112221111111111111111111111111111", "positions_angstrom": [[7.743, 0.365, 5.441], [9.655, 6.299, 8.06], [7.18, 1.645, 6.316], [8.519, 6.827, 11.028], [1.966, 5.513, 5.643], [2.877, 3.834, 9.66], [10.245, 7.582, 7.275], [2.69, 9.36, 10.142], [1.658, 10.436, 10.791], [6.762, 8.245, 5.247], [7.498, 1.3, 7.894], [9.678, 0.157, 10.134], [8.402, 5.485, 7.409], [4.439, 1.969, 10.816], [0.429, 5.288, 7.981], [7.302, 3.96, 14.925], [3.124, 0.401, 6.668], [3.268, 7.054, 7.405], [2.781, 7.289, 12.145], [3.733, 3.411, 10.99], [6.922, 6.383, 11.216], [9.973, 4.476, 5.69], [5.317, 6.04, 11.03], [1.202, 1.412, 13.568], [5.882, 6.712, 7.234], [0.256, 5.53, 12.952], [8.642, 8.407, 11.354], [7.208, 10.134, 10.022], [1.796, 0.036, 7.537], [5.55, 1.588, 6.117], [4.544, 6.226, 7.992], [4.371, 6.844, 12.107], [3.195, 3.532, 8.084], [9.116, 6.626, 9.538], [1.206, 2.643, 12.48], [7.205, 2.532, 14.107], [9.507, 6.025, 12.036], [1.057, 1.199, 8.432], [6.973, 10.341, 8.443], [4.412, 6.795, 5.107], [4.245, 4.676, 7.61], [9.366, 8.758, 5.255], [4.045, 2.17, 8.193], [4.944, 4.474, 11.244], [7.913, 9.271, 5.836], [8.308, 4.665, 6.012], [7.144, 5.593, 5.208], [2.264, 9.379, 8.583], [2.694, 3.28, 12.226], [2.872, 6.86, 5.828], [5.365, 10.351, 8.085], [4.825, 6.476, 9.553], [7.734, 9.245, 7.484], [4.177, 9.854, 10.629], [6.051, 6.814, 5.622], [0.596, 2.229, 11.001], [7.751, 3.126, 5.986], [8.496, 9.998, 11.047], [8.499, 3.682, 16.045], [0.585, 9.364, 14.698], [1.7, 6.123, 12.458], [1.903, 3.441, 7.072], [2.424, 7.862, 10.664], [0.908, 4.65, 6.549], [2.59, 8.532, 13.167], [4.542, 0.596, 11.644], [0.64, 10.018, 6.566], [0.274, 8.526, 6.075], [4.538, 0.976, 7.235], [0.602, 0.927, 10.038], [1.712, 7.989, 5.437], [5.906, 0.614, 12.491], [9.387, 7.766, 16.359], [2.127, 5.864, 22.071], [9.84, 2.368, 19.792], [10.1, 2.369, 21.865], [0.738, 0.548, 20.133], [2.128, 9.364, 22.074], [4.62, 2.475, 19.726], [4.921, 5.949, 19.778], [0.67, 4.276, 16.515], [9.989, 5.743, 19.758], [3.918, 6.67, 17.97], [3.593, 9.363, 23.472], [6.258, 0.62, 22.37], [7.373, 2.371, 22.072], [4.845, 5.869, 21.888], [6.258, 7.618, 22.37], [8.659, 2.095, 18.015], [4.888, 0.617, 23.844], [3.378, 4.504, 16.612], [7.703, 4.12, 23.889], [9.798, 9.31, 19.76], [3.53, 4.313, 19.548], [3.115, 9.349, 18.179], [7.37, 9.37, 22.075], [8.688, 0.557, 20.025], [3.593, 2.363, 23.472], [8.85, 2.368, 23.453], [10.142, 7.619, 23.819], [7.702, 0.621, 23.887], [10.098, 5.868, 21.865], [3.592, 5.863, 23.47], [4.845, 9.369, 21.889], [0.774, 7.666, 20.187], [1.973, 0.625, 18.497], [2.445, 7.613, 23.888], [5.909, 4.148, 20.297], [2.445, 4.113, 23.888], [4.888, 7.615, 23.845], [1.013, 0.614, 22.353], [1.114, 5.88, 18.478], [5.303, 9.487, 15.997], [1.013, 4.113, 22.35], [3.352, 7.646, 20.07], [2.445, 0.613, 23.893], [7.496, 3.906, 17.883], [8.85, 5.867, 23.452], [2.123, 3.954, 18.11], [3.487, 0.621, 19.98], [10.143, 4.115, 23.821], [6.363, 5.722, 18.181], [10.14, 0.618, 23.82], [4.888, 4.117, 23.846], [8.764, 7.513, 19.646], [4.846, 2.37, 21.889], [6.014, 0.583, 20.222], [5.759, 9.731, 18.042], [4.612, 9.386, 19.763], [5.948, 7.701, 20.184], [2.128, 2.362, 22.074], [7.848, 7.459, 17.754], [1.012, 7.614, 22.35], [8.849, 9.368, 23.452], [7.225, 0.637, 18.573], [7.372, 5.869, 22.073], [9.067, 5.75, 17.701], [0.685, 4.081, 20.258], [7.703, 7.618, 23.887], [6.258, 4.119, 22.371], [10.098, 9.368, 21.865], [0.742, 2.437, 18.352], [1.622, 7.265, 16.588], [8.69, 4.11, 19.629], [6.444, 7.098, 14.323], [0.631, 9.147, 18.196], [8.498, 9.524, 17.945], [6.137, 2.416, 18.342], [2.236, 10.208, 13.985], [3.453, 0.534, 12.823], [3.229, 2.194, 18.113], [2.107, 7.701, 18.584], [6.185, 0.686, 15.753], [4.606, 6.529, 14.956], [8.41, 0.184, 12.51], [10.009, 9.717, 16.158], [6.382, 9.16, 14.269], [7.326, 5.355, 14.17], [6.124, 4.191, 16.138], [0.586, 0.689, 16.688], [0.18, 6.114, 16.346], [6.373, 7.661, 16.408], [10.104, 2.52, 16.554], [0.312, 3.905, 13.008], [7.121, 0.57, 13.962], [0.027, 6.051, 14.484], [4.805, 5.662, 16.515], [3.399, 10.061, 15.421], [8.716, 0.154, 15.258]]}, "structure_after_r2SCAN": {"cell_angstrom": [10.5, 10.5, 29.0], "elements": "O Si Si Si O O O Si O O O O O O O Si O O Si Si O O Si O O Si O O Si O Si O Si O Si O O O Si O O O O O Si Si O O O Si O O O O Si O O Si O O O O O Si O Si O Si Si Si O O O O Hf O O O Hf Hf O Hf O Hf Hf O O Hf O O O O Hf O O O O Hf Hf O O O Hf O O Hf O O O O Hf O Hf Hf O O Hf Hf Hf O O O O O O O O O Hf O O Hf Hf Hf Hf O O O O Hf O O O O Mg O O O Ta O O Ta O O O Ta O O O O Ta O Mg O Ta O Ta O O", "tags": "0001010110010101001110110111000101111000000100001001010101111010110001011212121111122222121211121222222211212221121212112122121111212212112221111111111111111111111111111", "positions_angstrom": [[7.743, 0.365, 5.441], [9.655, 6.299, 8.06], [7.18, 1.645, 6.316], [8.512, 6.905, 10.971], [1.966, 5.513, 5.643], [2.849, 3.89, 9.636], [10.245, 7.582, 7.275], [2.653, 9.354, 10.139], [1.574, 10.387, 10.799], [6.762, 8.245, 5.247], [7.498, 1.3, 7.894], [9.63, 0.228, 10.125], [8.402, 5.485, 7.409], [4.354, 2.034, 10.754], [0.429, 5.288, 7.981], [6.897, 4.102, 14.621], [3.124, 0.401, 6.668], [3.268, 7.054, 7.405], [2.804, 7.338, 12.165], [3.7, 3.484, 10.968], [6.92, 6.464, 11.117], [9.973, 4.476, 5.69], [5.332, 6.084, 10.994], [1.118, 1.519, 13.482], [5.882, 6.712, 7.234], [0.242, 5.596, 12.835], [8.662, 8.464, 11.37], [7.184, 10.111, 10.011], [1.796, 0.036, 7.537], [5.55, 1.588, 6.117], [4.544, 6.226, 7.992], [4.449, 6.939, 12.119], [3.195, 3.532, 8.084], [9.087, 6.739, 9.48], [1.182, 2.736, 12.402], [6.827, 2.605, 13.925], [9.521, 6.034, 11.874], [1.057, 1.199, 8.432], [6.973, 10.341, 8.443], [4.412, 6.795, 5.107], [4.245, 4.676, 7.61], [9.366, 8.758, 5.255], [4.045, 2.17, 8.193], [4.919, 4.537, 11.226], [7.913, 9.271, 5.836], [8.308, 4.665, 6.012], [7.144, 5.593, 5.208], [2.264, 9.379, 8.583], [2.675, 3.369, 12.211], [2.872, 6.86, 5.828], [5.365, 10.351, 8.085], [4.785, 6.517, 9.546], [7.734, 9.245, 7.484], [4.12, 9.904, 10.574], [6.051, 6.814, 5.622], [0.63, 2.275, 10.925], [7.751, 3.126, 5.986], [8.463, 10.044, 11.037], [8.133, 3.895, 15.705], [0.384, 9.438, 14.427], [1.731, 6.156, 12.449], [1.903, 3.441, 7.072], [2.46, 7.846, 10.658], [0.908, 4.65, 6.549], [2.586, 8.607, 13.131], [4.459, 0.655, 11.568], [0.64, 10.018, 6.566], [0.274, 8.526, 6.075], [4.538, 0.976, 7.235], [0.581, 0.937, 10.022], [1.712, 7.989, 5.437], [5.866, 0.663, 12.299], [9.065, 7.892, 16.074], [1.667, 6.013, 21.78], [9.397, 2.496, 19.486], [9.64, 2.518, 21.573], [0.289, 0.674, 19.858], [1.668, 9.514, 21.783], [4.237, 2.621, 19.44], [4.504, 6.084, 19.498], [0.28, 4.386, 16.285], [9.541, 5.869, 19.478], [3.524, 6.833, 17.714], [3.133, 9.512, 23.18], [5.798, 0.77, 22.078], [6.913, 2.521, 21.781], [4.385, 6.019, 21.596], [5.798, 7.768, 22.079], [8.268, 2.256, 17.659], [4.428, 0.766, 23.553], [2.99, 4.647, 16.38], [7.244, 4.27, 23.597], [9.346, 9.475, 19.462], [3.108, 4.471, 19.286], [2.688, 9.491, 17.982], [6.91, 9.519, 21.783], [8.236, 0.715, 19.664], [3.133, 2.512, 23.18], [8.39, 2.518, 23.161], [9.682, 7.768, 23.528], [7.242, 0.771, 23.596], [9.638, 6.017, 21.573], [3.132, 6.013, 23.178], [4.385, 9.518, 21.597], [0.345, 7.824, 19.899], [1.594, 0.782, 18.265], [1.985, 7.762, 23.597], [5.482, 4.288, 20.019], [1.985, 4.263, 23.596], [4.428, 7.764, 23.554], [0.553, 0.763, 22.061], [0.679, 6.026, 18.201], [5.046, 9.565, 15.805], [0.553, 4.263, 22.058], [2.936, 7.755, 19.83], [1.985, 0.762, 23.601], [7.118, 4.062, 17.548], [8.39, 6.017, 23.161], [1.709, 4.072, 17.866], [3.068, 0.778, 19.734], [9.684, 4.264, 23.529], [5.951, 5.847, 17.901], [9.681, 0.768, 23.529], [4.428, 4.266, 23.554], [8.343, 7.652, 19.34], [4.386, 2.52, 21.597], [5.584, 0.748, 19.879], [5.391, 9.73, 17.824], [4.195, 9.522, 19.509], [5.516, 7.84, 19.931], [1.668, 2.512, 21.782], [7.486, 7.61, 17.442], [0.552, 7.764, 22.058], [8.389, 9.517, 23.161], [6.789, 0.784, 18.154], [6.912, 6.018, 21.782], [8.662, 5.885, 17.418], [0.253, 4.226, 19.955], [7.243, 7.767, 23.595], [5.798, 4.268, 22.079], [9.638, 9.518, 21.573], [0.334, 2.539, 18.088], [1.271, 7.435, 16.368], [8.263, 4.243, 19.33], [5.894, 7.188, 13.906], [0.197, 9.29, 17.905], [8.115, 9.65, 17.624], [5.743, 2.592, 18.035], [2.081, 10.312, 13.867], [3.388, 0.604, 12.762], [2.837, 2.346, 17.854], [1.699, 7.841, 18.351], [6.14, 0.692, 15.784], [4.116, 6.704, 14.728], [8.333, 0.267, 12.475], [9.839, 9.807, 15.914], [6.109, 9.32, 14.075], [6.838, 5.448, 13.783], [5.734, 4.348, 15.831], [0.41, 0.798, 16.39], [-0.16, 6.248, 16.151], [5.994, 7.71, 16.096], [9.727, 2.616, 16.226], [0.268, 3.979, 12.908], [6.975, 0.659, 13.844], [-0.154, 6.18, 14.29], [4.401, 5.813, 16.265], [3.16, 10.242, 15.361], [8.592, 0.379, 15.07]]}, "run_times": ["melt and quench of 2 cells with the learned potential PET-MAD, 64 runs (169 atoms): 2,224 to 4,476 s each on 4 vCPUs (AMD EPYC, Intel Xeon).", "r²SCAN relaxation, 128 runs (169 atoms): 119 to 1,225 s each on 16 vCPUs (AMD EPYC, Intel Xeon).", "HSE06 single point, 4 runs (169 atoms): 440 to 830 s each on 16 vCPUs (AMD EPYC, Intel Xeon)."]}